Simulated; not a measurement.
{"formula": "Tl3ScSb2S6", "space_group": "C2/m", "property": "effective masses", "method": {"name": "r²SCAN+rVV10 without spin–orbit coupling or phonons, as the bare bands' conductivity masses, averaged over each edge's carriers at 300 K", "program": "The DFT code and BoltzTraP2 26.3.1", "known_error": "In our tests against HSE06 with spin–orbit coupling, r²SCAN's mean masses were 8% off for the electrons of 12 semiconductors and 13% off for the holes of nine, which were mostly too light."}, "notes": ["A carrier's mass is the harmonic mean over directions.", "The distance to the next band is the least at one k-point, among the states within 0.1 eV of the edge.", "Spin–orbit coupling on its heavy atoms can change the masses markedly.", "Coordinates of k are in the reciprocal axes of the conventional cell.", "The remaining notes are on the crystal's structure and ground state.", "Without spin–orbit coupling, a narrow gap in r²SCAN+rVV10 of a compound of Sb, Te, Hg or Tl can be too wide as well as too narrow.", "With spin–orbit coupling a gap in r²SCAN+rVV10 is usually too narrow, so it needn't be nearer the real one than the gap without."], "structure": {"cell": {"a": 6.817, "b": 11.788, "c": 7.696, "beta": 107.11}, "sites": [["Tl", "2a", 0, 0, 0], ["Tl", "4g", 0, 0.3313, 0], ["Sc", "2d", 0, 0.5, 0.5], ["Sb", "4h", 0, 0.1668, 0.5], ["S", "4i", 0.2481, 0, 0.7005], ["S", "8j", 0.225, 0.3404, 0.6974]], "relaxed_in": "r²SCAN+rVV10", "starting_structure": "a calculated one from the Alexandria database"}, "values": {"electron_mass_mₑ": 0.27, "electron_masses_by_direction_mₑ": {"at 19° from the normal to the ab plane": 0.25, "along b": 0.27, "at 19° from a": 0.3}, "electron_density_of_states_mass_mₑ": 0.52, "effective_density_of_conduction_states_at_300_K_per_cm3": 9.4e+18, "conduction_bottom_at": "zone-boundary point k = (0.5, 0.5, −0.5)", "distance_to_the_next_conduction_band_eV": 1.02, "hole_mass_mₑ": 0.48, "hole_masses_by_direction_mₑ": {"at 2° from the normal to the ab plane": 0.8, "across that direction": 0.4}, "hole_density_of_states_mass_mₑ": 1.8, "effective_density_of_valence_states_at_300_K_per_cm3": 6.1e+19, "valence_top_at": "zone-boundary point k = (0, 1, 0)", "distance_to_the_next_valence_band_eV": 0.18}, "ground_state": {"method": "r²SCAN+rVV10", "program": "dft", "energy_above_hull_meV_per_atom": 25, "magnetic_order": "none"}, "run_times": {"this_property": ["r²SCAN+rVV10 single point with band energies, 6 runs (12 atoms, 84 k-points): from 8 s (bands at 118 k-points) to 34 s (bands at 320 k-points) on 16 vCPUs, summing to 1.8 min.", "BoltzTraP2, band interpolation and Boltzmann transport (12 atoms, 4 bands, 689 irreducible k-points): 25 s on 4 vCPUs (Intel Xeon).", "Together these used 30 vCPU-minutes."]}}